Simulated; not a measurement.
{"formula": "Cs2RbHg2Br7", "space_group": "I4/mmm", "property": "relaxed structure and formation energy", "method": {"name": "r²SCAN+rVV10", "program": "dft"}, "notes": ["A learned potential took the relaxation's first steps, and DFT finished it. No distortion of lower symmetry was looked for, except any that an order of spins or orbitals brings, so the crystal may be unstable against one.", "The values with spin–orbit coupling rest on a further run, with no atom moved. All the others leave it out.", "The hull is built from a list of measured and predicted phases of these elements, in the same method. Most of those were relaxed by a learned potential and then loosely by DFT, which in a few left the potential's cell as it was.", "A label such as Br1 counts that element's sites, in the structure's order.", "The formation energy is relative to bcc Cs, bcc Rb, solid Hg and solid Br₂.", "Our list of phases has no other structure of this formula, so none was compared."], "caution": "Some of these results are doubtful; see the notes after them.", "structure": {"cell": {"a": 5.552, "c": 28.228}, "sites": [["Cs", "4e", 0, 0, 0.1769], ["Rb", "2a", 0, 0, 0], ["Hg", "4e", 0, 0, 0.4001], ["Br", "2b", 0, 0, 0.5], ["Br", "4e", 0, 0, 0.3037], ["Br", "8g", 0, 0.5, 0.0906]], "relaxed_in": "r²SCAN+rVV10", "before_relaxation": {"source": "a calculated one from the Alexandria database", "space_group": "I4/mmm", "cell": {"a": 5.708, "c": 28.763}, "sites": [["Cs", "4e", 0, 0, 0.1769], ["Rb", "2a", 0, 0, 0], ["Hg", "4e", 0, 0, 0.4008], ["Br", "2b", 0, 0, 0.5], ["Br", "4e", 0, 0, 0.3049], ["Br", "8g", 0, 0.5, 0.0917]]}}, "values": {"formation_energy_eV_per_atom": -1.3, "energy_above_hull_meV_per_atom": 22, "cohesive_energy_eV_per_atom": 2.49, "band_gap_eV": 0.28, "gap_is_direct": false, "least_direct_gap_eV": 1.22, "density_g_per_cm3": 5.01, "volume_Å3_per_atom": 36.25, "magnetic_order": "none", "formation_energy_with_spin_orbit_eV_per_atom": -1.295, "band_gap_with_spin_orbit_eV": 0.23, "least_direct_gap_with_spin_orbit_eV": 1.07, "dimensions_of_bonding": 3, "is_polar": false, "nearest_neighbours_Å": {"Hg–Br": 2.72, "Cs–Br": 3.58, "Rb–Br": 3.77}, "neighbours": {"Cs": "9 Br (1 at 3.58, 4 at 3.69 and 4 at 3.96 Å)", "Rb": "12 Br (8 at 3.77 and 4 at 3.93 Å) [RbBr₁₂ cuboctahedron]", "Hg": "6 Br (1 at 2.72, 4 at 2.79 and 1 at 2.82 Å) [HgBr₆ octahedron, angles 85 to 95°]", "Br1": "2 Hg at 2.82 Å (180° apart) and 4 Rb at 3.93 Å", "Br2": "1 Hg at 2.72 Å and 5 Cs (1 at 3.58 and 4 at 3.96 Å)", "Br3": "2 Hg at 2.79 Å (169° apart), 2 Cs at 3.69 Å and 2 Rb at 3.77 Å"}, "lowest_mixture_of_other_formulas": [{"formula": "CsHgBr3", "space_group": "C2/c", "share_of_atoms": 0.651, "formation_energy_eV_per_atom": -1.186, "structure_is_from": "the Materials Project"}, {"formula": "Rb4HgBr6", "space_group": "R-3c", "share_of_atoms": 0.229, "formation_energy_eV_per_atom": -1.616, "structure_is_by_analogy": true}, {"formula": "Cs7Hg3Br13", "space_group": "I4/mcm", "share_of_atoms": 0.12, "formation_energy_eV_per_atom": -1.494, "structure_is_by_analogy": true}], "energy_above_that_mixture_meV_per_atom": 22}, "notes_on_the_results": {"notes": ["With a gap as narrow as this crystal's, r²SCAN+rVV10 can put the wrong valley lowest, as it does in Ge.", "Through its 6 Br, Hg shares corners with 5 Hg (Hg–Br–Hg 169 to 180°). That count leaves out Cs and Rb.", "No moments survive from a start with parallel spins.", "The band gap is indirect, from the zone-boundary point k = (0.5, 0.5, 0) to Γ. The least direct gap lies at Γ. Here k is in the reciprocal axes of the conventional cell.", "In r²SCAN+rVV10, a gap as narrow as this crystal's is often half the real one, or less."], "on_the_method": {"known_error": "On compounds with a large volume per atom in our tests, it missed measured formation enthalpies by 0.06 eV per atom and volumes by 1.7% on average. Its competing phases and elements may have used any of our builds. Put on one zero, their energies agreed within 0.13 meV per atom in nine of ten, but about one magnetic run in fifty ended in another state."}}, "run_times": {"relaxation_and_ground_state": ["The learned potential PET-MAD, first guess at the structure, which DFT may not use (12 atoms): 9 s on 4 vCPUs (AMD EPYC).", "r²SCAN+rVV10 single point, 4 runs (12 atoms, 25 k-points): from 13 s (light settings) to 18 s (spin-polarised) on 4 vCPUs (Intel Xeon), summing to 60 s.", "r²SCAN+rVV10 single point (12 atoms, 200 k-points): 19 s on 16 vCPUs (Intel Xeon).", "r²SCAN+rVV10 relaxation, 2 runs (12 atoms): 15 s (100 k-points, 2 steps) and 18 s (49 k-points, 7 steps) on 16 vCPUs (Intel Xeon).", "r²SCAN+rVV10 single point with band energies (12 atoms, 64 k-points, bands at 46 k-points): 10 s on 16 vCPUs (Intel Xeon).", "r²SCAN+rVV10 single point with band energies (12 atoms, 64 k-points, bands at 16 k-points): 24 s on 4 vCPUs (Intel Xeon).", "r²SCAN+rVV10+SOC single point with band energies (12 atoms, 25 k-points, bands at 8 k-points): 6 s on 16 vCPUs (AMD EPYC).", "Together these used 24 vCPU-minutes."]}}